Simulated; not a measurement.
{"formula": "Li3UNp2S6", "space_group": "C2/m", "property": "refractive index and optical absorption", "method": {"name": "r²SCAN by independent particles, moved to HSE06's gap, without excitons, local fields, phonons or spin–orbit coupling", "program": "dft"}, "notes": ["Coordinates of k are in the reciprocal axes of the conventional cell.", "The remaining notes are on the crystal's structure and ground state.", "A partly filled 5f shell has several states in r²SCAN, and a calculation can end in one that is up to 0.1 eV per atom above the lowest, with another gap and another ranking of the magnetic orders.", "The ground state's moments on uranium and neptunium are the spins alone, without the orbital moments that spin–orbit coupling brings. The real moments on uranium and neptunium, and their order, may be quite different, or they may vanish.", "r²SCAN puts the filled 5f levels of uranium and neptunium too high and the empty ones too low, so the real gap may be much wider than r²SCAN's.", "r²SCAN can choose the wrong magnetic order, or give one to a crystal that really has none."], "caution": "Some of these results are doubtful; see the notes after them.", "structure": {"cell": {"a": 6.974, "b": 12.081, "c": 6.601, "beta": 110.6}, "sites": [["Li", "2a", 0, 0, 0], ["Li", "4g", 0, 0.333, 0], ["U", "2d", 0, 0.5, 0.5], ["Np", "4h", 0, 0.1667, 0.5], ["S", "4i", 0.2519, 0, 0.754], ["S", "8j", 0.2489, 0.1663, 0.2454]], "relaxed_in": "r²SCAN", "starting_structure": "a calculated one from the Alexandria database"}, "values": {"refractive_index_at_589_nm": null, "onset_of_direct_absorption_at_1_per_μm_eV": null}, "ground_state": {"method": "r²SCAN", "program": "dft", "energy_above_hull_meV_per_atom": 42, "magnetic_order": "ferrimagnetic", "kind_of_order_is_decided_in_this_method": false}, "notes_on_the_results": {"notes": ["The unshifted direct gap is under 0.15 eV. The dipoles grow as one over that gap, and a shift doesn't shrink them, so the absorption near the edge can be far too high. So none of the figures in these notes is given as a value.", "Optical spectrum by independent particles, in the DFT code with r²SCAN, without excitons, local fields, phonons or spin–orbit coupling. Every transition is moved up by 0.67 eV, which makes the least direct gap 0.77 eV, as in HSE06. The band gap in HSE06 is 0.74 eV, and without phonons nothing is absorbed between the two.", "The transition across r²SCAN's least direct gap, at the zone-boundary point k = (0, 1, 0), is weak: its Kane energy 2|p|²/m is 0.31 eV, as a mean over polarisations. No transition at that point up to 3.0 eV higher has a mean Kane energy of 1 eV.", "Averaged over polarisations, absorption reaches 1 per μm (10⁴ cm⁻¹) at 0.77 eV, which is 0.04 eV above the band gap of 0.74 eV, and 10 per μm at 1.43 eV. At 589 nm (2.10 eV) it is 15 per μm.", "Some polarisation reaches 1 per μm at 0.77 eV, and at 0.96 eV all of them do, a spread of 0.19 eV. The first polarisation lies along b and the last perpendicular to the ab plane, 90° apart.", "Up to 8 eV, the mean ε₂, smoothed by 0.1 eV, has peaks of 5.9 at 1.0 eV, 4.5 at 2.6 eV and 7.0 at 5.8 eV.", "With the ions held, the mean permittivity is 9.45 in the static limit, for a long-wave index of 3.07 and a birefringence of 0.942. At 589 nm the mean refractive index is 2.68 (2.44 perpendicular to the ab plane, 2.79 along b and 2.86 along a), with a birefringence of 0.423. That photon's energy lies above the direct gap, so the index there is the real part of a complex one, and can change fast with the wavelength. The mean index doesn't rise from 656 nm to 486, where it is 2.51 and 2.50, so it has no Abbe number.", "Sunlight (AM1.5G) offers 58.6 mA/cm² above the band gap of 0.74 eV, of which a film 500 nm thick on a mirror, with no reflection at its front, absorbs 56.0. With only the radiative loss of a perfect absorber with that gap, the film's efficiency would be 23.5%.", "The shift exceeds the gap that it corrects, so the strength of the absorption near the edge is uncertain. In a magnet one shift for all transitions is crude, and those within an ion's own shell, which colour many such crystals, are missing. Its magnetic order, with its orbitals, has less symmetry than the given structure, and so adds to any difference between polarisations. Domains, or warmth, would average that part out. With uranium and Np, spin–orbit coupling could lower the edge by anything from almost nothing to about 1.2 eV, and no value from this spectrum is corrected for that. If p, d or f levels of uranium and Np form a band edge, spin–orbit coupling mixes them, which can brighten a weak or forbidden transition, though not one that parity forbids, and can shrink the spread between polarisations. r²SCAN misplaces the f levels of uranium and Np, so the transitions from or to them are unreliable.", "The remaining notes are on the crystal's structure and ground state.", "The magnetic order is undecided, since most of the net moment is that of U spins, alone or in chains or layers, on which the other spins' couplings largely cancel, and no order was obtained that differs only in that these alternate."], "on_the_method": {"known_error": "Our tests don't cover a spectrum that fails its checks."}}, "run_times": {"this_property": ["HSE06 single point with band energies, 3 runs (12 atoms, 30 k-points, spin-polarised): from 4.0 min (bands at 8 k-points) to 13 min (bands at 6 k-points) on 16 vCPUs (Intel Xeon), summing to 23 min.", "PBEsol+U single point, 2 runs (12 atoms, 12 k-points, spin-polarised): 26 to 83 s each on 4 vCPUs (Intel Xeon).", "PBEsol+U search for the lowest filling of the orbitals (12 atoms, 12 k-points, spin-polarised, light settings): 2.0 min on 4 vCPUs (Intel Xeon).", "r²SCAN single point with independent-particle optics, 2 runs (12 atoms, 336 k-points, spin-polarised): 4.9 min (1 k-point for the optics, 52 empty bands) and 40 min (86 empty bands, k·p interpolation between the k-points) on 16 vCPUs (Intel Xeon).", "Together these used 18 vCPU-hours."]}}